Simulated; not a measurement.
{"formula": "Y2Sc", "space_group": "Cm", "property": "Bader charges", "method": {"name": "r²SCAN, with Bader's analysis of the density", "program": "our DFT code", "known_error": "In our tests on over 100 crystals, our DFT code's and VASP's mean charges of an element differed by 0.01 e in the median, and by about 0.3 e at most, in perchlorates, where our DFT code's match a calculation with all the electrons."}, "notes": ["Sites are numbered by element in the order of the structure's list, and are given only where an element's atoms differ by 0.05 e or more.", "A Bader charge is not an oxidation state: in a salt it's usually smaller, and in an alloy it also counts how the atoms share the space.", "Our own script averages the atoms' charges, and gives any maximum of the density on a bond between two like atoms of a non-metal or metalloid to those atoms.", "Electrons between the atoms, as in an electride, count as an atom's unless the density has a maximum there.", "The remaining notes are on the crystal's structure and ground state.", "r²SCAN can give a metal moments that are too large, or that the real one lacks, and can choose the wrong order."], "caution": "Some of these results are doubtful; see the notes after them.", "values": {"mean_charges_e": {"Y": null, "Sc": -0.09}, "charges_of_unlike_sites_e": {"Sc1": 0.0, "Sc2": -0.19}, "mean_basin_volumes_Å3": {"Y": 30.4, "Sc": 29.1}, "electrons_outside_the_atoms_per_formula_unit": null}, "structure": {"cell": {"a": 12.925, "b": 3.537, "c": 8.35, "beta": 104.79}, "sites": [["Y", "2a", 0, 0, 0], ["Y", "2a", 0.0517, 0, 0.6049], ["Y", "2a", 0.3276, 0, 0.6683], ["Y", "2a", 0.669, 0, 0.3257], ["Sc", "2a", 0.3862, 0, 0.2703], ["Sc", "2a", 0.7246, 0, 0.9495]], "relaxed_in": "r²SCAN", "starting_structure": "a calculated one from the Alexandria database"}, "ground_state": {"method": "r²SCAN", "program": "our DFT code", "energy_above_hull_meV_per_atom": 45, "magnetic_order": "ferromagnetic", "kind_of_order_is_decided_in_this_method": false}, "notes_on_the_results": {"notes": ["The density has maxima away from the nuclei, whose 0.26 electrons per formula unit belong to no atom.", "Some are so faint that a small change of the density could remove them. Y has +0.18 e with them and about +0.07 without, so its charge is not settled.", "The basins leave out 3% of the cell, where the density is under 0.001 electrons per bohr³ or belongs to no atom.", "The remaining notes are on the crystal's structure and ground state.", "Another structure of this formula, one from Alexandria in space group C2/m, lies 12 meV per atom below the crystal.", "The magnetic order is undecided, since the lowest states are too close to rank with confidence."]}, "run_times": {"this_property": ["Our DFT code, r²SCAN single point with Bader charges (6 atoms, 480 k-points, spin-polarised): 55 s on 16 vCPUs (AMD EPYC)."]}}